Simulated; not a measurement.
{"formula": "ZnBe3Se4", "space_group": "P-43m", "property": "vacancy", "of": {"defect": "Se vacancy", "charge": 0}, "method": {"name": "r²SCAN supercell, relaxed in a fixed cell", "program": "dft", "known_error": "In 25 pure metals the vacancy's energy was 0.3 eV from the measured one on average and up to 1.1 eV off, and five vacancies other than O's in compounds with a gap were 0.2 to 1.1 eV too low; no alloy or metallic compound was checked, and of magnetic compounds only two oxides, whose O vacancies were 0.3 and 0.9 eV too high."}, "notes": ["It is in a supercell of 64 atoms that repeats every 10.6 Å.", "In the compound the chemical potential of Se is at most its element's, and wherever it is lower, the vacancy costs less by as much.", "Only the neutral defect was calculated, though in a crystal with a gap a charged one may cost less.", "The remaining notes are on the crystal's structure and ground state.", "The gap in r²SCAN is typically 20 to 30% too narrow, by our tests."], "values": {"formation_energy_with_its_atom_put_in_its_element_eV": 4.31, "the_same_with_no_atom_moved_eV": 5.17, "element_as": "trigonal Se (space group P3_121)", "change_of_net_moment_muB": 0.0}, "structure": {"cell": {"a": 5.293}, "sites": [["Zn", "1a", 0, 0, 0], ["Be", "3c", 0, 0.5, 0.5], ["Se", "4e", 0.2618, 0.2618, 0.2618]], "relaxed_in": "r²SCAN", "starting_structure": "a calculated one, made by putting other elements into a structure from the Materials Project or the Crystallography Open Database and relaxing it with the learned potential PET-OMat"}, "ground_state": {"method": "r²SCAN", "program": "dft", "energy_above_hull_meV_per_atom": 25, "magnetic_order": "none"}, "notes_on_the_results": {"notes": ["Relaxing moves the nearest atoms: 3 Be by 0.11 Å outwards; 1 Zn by 1.02 Å inwards. The distances that shorten by 0.4 Å or more, to under 3.6 Å, are 3 Be–Zn from 3.74 to 3.04 Å.", "The crystal's gap in r²SCAN is 3.17 eV, and the vacancy leaves no level deep in it, and no free electrons or holes. Its empty levels lie down to about 0.1 eV under the conduction band, and its filled levels lie up to about 0.2 eV above the valence band, so any electrons that it frees lie there or lower.", "A learned potential (PET-OMat) gave DFT its first guess, and found no other low minimum by pushing the atoms around this vacancy. From the undistorted crystal, DFT reached the same energy."]}, "run_times": {"this_property": ["The learned potential PET-OMat, relaxations of a supercell with a vacancy (63 atoms, 1 defect position): 48 s on 16 vCPUs (AMD EPYC).", "r²SCAN relaxation in a fixed cell, 3 runs (4 k-points): from 18 s (63 atoms, 4 steps) to 57 s (63 atoms, 8 steps) on 4 vCPUs, summing to 94 s.", "r²SCAN single point, 8 runs: from 6 s (8 atoms, 32 k-points) to 3.2 min (63 atoms, 4 k-points, spin-polarised) on 4 vCPUs, summing to 7.0 min.", "Together these used 47 vCPU-minutes.", "Its runs, timed or not, include those on the perfect crystal, but not any shared ones behind its element's energy."]}}